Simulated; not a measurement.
{"material": "Ru₂B₃ on Si(111)", "family": "metallic compounds on silicon and germanium", "design": {"semiconductor": "Si", "face": "(111)", "contact": "Ru2B3"}, "name": "Ru₂B₃ on Si(111)", "semiconductor": "Si", "semiconductor_face": "(111)", "contact": "Ru2B3", "contact_structure": "relaxed from COD 1510952", "contact_space_group": "P6_3/mmc", "spin": "none, so any magnetic order is left out", "terminating_element": null, "segregated_element": null, "method": "Periodic cells of alternating semiconductor and contact, each with two interfaces and its own orientation of the contact, which takes the strain. The learned potential PET-MAD chose each cell's endings and arrangement. Our DFT code then relaxed all but the semiconductor's middle in r²SCAN (PAW, 480 eV). A barrier joins r²SCAN's Fermi level to the bulk's HSE06 band edges through the electrostatic potential in that middle, with spin–orbit coupling in the valence edge. It and the interface energy are means of the cell's two interfaces. The interface energy is against the bulk semiconductor and the strained contact, whose strain energy is the learned potential's, at the chemical potentials given, which are in the middle of any range that is left free, and against the pure element for any added atoms. That with no reservoir has each cell at the potentials that favour it least, of those that the two crystals allow. A relaxation has settled once its forces are under 0.12 eV/Å and the next step promises under 0.03 eV, or once they are under 0.35 eV/Å and two steps have gained under 0.03 eV.", "check_against_measurements": {"summary": "This method failed its comparison with measurements on such contacts. Against published barriers of 12 compound contacts on Si and Ge, half of them sputtered nitrides and most with one reading, it was 0.30 eV off (root mean square). The difference between two contacts was 0.36 eV off, which is worse than the 0.26 eV of predicting none, and had the right sign in only 7 of 18 pairs that differ by 0.2 eV or more. Three of the nitrides, including the worst miss, had an amorphous layer at the interface, which the calculation lacks, but it fails without them too. SiGe and interface energies are unchecked. So these values are this method's, and aren't known to be a real contact's.", "properties": {}}, "notes": ["every interface is clean and at 0 K; the search lets the outer 3 to 4 Å of each crystal mix, which for a reactive metal can take up most or all of the contact, as that may be only 11 Å thick", "the search is short and can miss the lowest arrangement, and the barriers have no image lowering or band bending", "the k-mesh is shifted to leave out the zone's centre, so states at a band's very edge aren't sampled; a negative barrier means that the Fermi level lies in the band, and its size is rough", "VASP supplied the band edges' small steps from the k-mesh to the true extrema, and the spin–orbit shift"], "caution": "Some of these results are doubtful; see the notes after them.", "electron_barrier_eV": 0.87, "hole_barrier_eV": 0.25, "hse06_band_gap_eV": 1.12, "interface_energy_J_per_m2": 0.89, "interface_energy_with_no_reservoir_J_per_m2": 1.54, "values_are": "means over the cells", "cells_without_a_result": 0, "barrier_standard_error_eV": 0.1, "barrier_standard_error_is": "from the 0.14 eV by which such a contact's cells usually scatter", "chemical_potentials_against_the_elements_eV": {"Si": 0.0, "Ru": -0.45, "B": -0.3}, "cells": [{"contact_face": "(0001)", "contact_strains_percent": [-0.1, -0.1], "area_angstrom2": 51.3, "formula": "B70Ru56Si62", "electron_barrier_eV": 0.9, "hole_barrier_eV": 0.22, "interface_energy_J_per_m2": 0.87, "k_mesh": [4, 4, 1], "largest_force_eV_per_angstrom": 0.063, "relaxation_settled": true, "thickest_mixed_layer_angstrom": 0.0, "contact_atoms": 126, "contact_atoms_over_3.6_angstrom_from_the_semiconductors": 98, "structure_from_the_learned_potential": {"lattice_angstrom": [[7.693, 0.0, 0.0], [-3.846, 6.662, 0.0], [-3.577, 1.454, 46.593]], "species": ["Ru", "Ru", "Ru", "Ru", "Ru", "Ru", "Ru", "B", "B", "B", "B", "B", "B", "B", "Ru", "Ru", "Ru", "Ru", "Ru", "Ru", "Ru", "Si", "Si", "Si", "Si", "Si", "Si", "Si", "Si", "Si", "Si", "Si", "Si", "Si", "Si", "Si", "Si", "Si", "Si", "Si", "Si", "Si", "Si", "Si", "Si", "Si", "Si", "Si", "Si", "Si", "Si", "Si", "Si", "Si", "Si", "Si", "Si", "Si", "Si", "Si", "Si", "Si", "Si", "Si", "Si", "Si", "Si", "Si", "Si", "Si", "Si", "Si", "Si", "Si", "Si", "Si", "Si", "Si", "Si", "Si", "Si", "Si", "Si", "Ru", "Ru", "Ru", "Ru", "Ru", "Ru", "Ru", "B", "B", "B", "B", "B", "B", "B", "Ru", "Ru", "Ru", "Ru", "Ru", "Ru", "Ru", "B", "B", "B", "B", "B", "B", "B", "B", "B", "B", "B", "B", "B", "B", "Ru", "Ru", "Ru", "Ru", "Ru", "Ru", "Ru", "B", "B", "B", "B", "B", "B", "B", "Ru", "Ru", "Ru", "Ru", "Ru", "Ru", "Ru", "B", "B", "B", "B", "B", "B", "B", "B", "B", "B", "B", "B", "B", "B", "Ru", "Ru", "Ru", "Ru", "Ru", "Ru", "Ru", "B", "B", "B", "B", "B", "B", "B", "Ru", "Ru", "Ru", "Ru", "Ru", "Ru", "Ru", "B", "B", "B", "B", "B", "B", "B", "B", "B", "B", "B", "B", "B", "B"], "cartesian_positions_angstrom": [[-1.099, 3.164, -15.126], [1.649, 4.123, -15.126], [-0.555, 6.022, -15.125], [6.043, 0.315, -15.115], [4.392, 5.069, -15.115], [1.1, 1.262, -15.115], [3.845, 2.216, -15.099], [-0.002, 4.44, -13.686], [2.202, 2.542, -13.659], [4.949, 3.48, -13.658], [4.387, 0.633, -13.658], [-0.534, 1.572, -13.664], [-2.216, 6.335, -13.664], [2.748, 5.409, -13.663], [1.645, 4.14, -12.322], [-0.564, 6.014, -12.319], [-1.082, 3.162, -12.32], [1.108, 1.264, -12.283], [6.042, 0.323, -12.282], [4.389, 5.067, -12.283], [3.847, 2.218, -12.24], [0.003, 4.438, -10.565], [2.141, 2.643, -10.545], [5.069, 3.484, -10.545], [4.333, 0.529, -10.544], [-2.238, 6.297, -10.525], [2.726, 5.443, -10.526], [-0.487, 1.568, -10.525], [-3.84, 6.67, -8.453], [0.003, 4.442, -7.606], [1.954, 3.244, -8.256], [5.679, 3.356, -8.254], [3.916, 0.068, -8.254], [5.826, 1.133, -7.438], [1.921, 1.057, -7.436], [3.804, 4.481, -7.437], [1.923, 1.11, -5.104], [0.0, 4.442, -5.104], [5.77, 1.11, -5.104], [3.846, 4.442, -5.104], [3.846, 2.221, -4.318], [1.923, 5.552, -4.318], [0.0, 2.221, -4.318], [-1.923, 5.552, -4.318], [3.846, 2.221, -1.963], [1.923, 5.552, -1.963], [0.0, 2.221, -1.963], [-1.923, 5.552, -1.963], [-1.923, 3.331, -1.178], [-3.846, 6.662, -1.178], [1.923, 3.331, -1.178], [0.0, 6.662, -1.178], [-1.923, 3.331, 1.178], [-3.846, 6.662, 1.178], [1.923, 3.331, 1.178], [0.0, 6.662, 1.178], [0.0, 4.442, 1.963], [1.923, 1.11, 1.963], [3.846, 4.442, 1.963], [5.77, 1.11, 1.963], [0.0, 4.442, 4.318], [1.923, 1.11, 4.318], [3.846, 4.442, 4.318], [5.77, 1.11, 4.318], [1.923, 5.552, 5.104], [3.846, 2.221, 5.104], [-1.923, 5.552, 5.104], [0.0, 2.221, 5.104], [1.964, 5.509, 7.438], [0.005, 2.273, 7.438], [3.788, 2.197, 7.437], [3.936, -0.027, 8.251], [7.66, 0.086, 8.258], [5.7, 3.259, 8.254], [-1.927, 5.549, 7.613], [1.916, 3.324, 8.455], [3.039, 4.566, 10.528], [0.309, 3.71, 10.527], [2.407, 1.778, 10.528], [0.695, 6.52, 10.543], [-0.227, 0.701, 10.546], [5.276, 2.818, 10.545], [-1.935, 5.568, 10.564], [5.763, 1.127, 12.232], [0.809, 2.08, 12.279], [3.568, 3.023, 12.279], [1.374, 4.942, 12.279], [2.998, 0.182, 12.315], [4.117, 5.868, 12.319], [-1.365, 3.993, 12.316], [2.45, 1.774, 13.659], [0.286, 3.673, 13.659], [3.012, 4.598, 13.661], [0.813, 6.529, 13.653], [5.222, 2.712, 13.653], [-0.287, 0.804, 13.654], [-1.93, 5.57, 13.681], [5.76, 1.125, 15.095], [3.562, 3.026, 15.111], [1.366, 4.934, 15.111], [0.812, 2.078, 15.111], [3.011, 0.177, 15.121], [4.11, 5.88, 15.122], [-1.379, 3.98, 15.122], [5.213, 2.713, 16.5], [0.268, 3.666, 16.503], [-1.931, 5.568, 16.507], [-0.284, 0.808, 16.5], [3.014, 4.614, 16.503], [0.815, 6.521, 16.5], [2.463, 1.761, 16.503], [5.762, 1.126, 17.281], [0.815, 2.078, 17.289], [-1.381, 3.981, 17.293], [4.113, 5.884, 17.293], [3.564, 3.028, 17.289], [1.367, 4.934, 17.289], [3.014, 0.175, 17.293], [5.212, 2.711, 18.687], [0.267, 3.665, 18.689], [-1.932, 5.568, 18.691], [-0.284, 0.81, 18.687], [3.014, 4.616, 18.689], [0.817, 6.52, 18.687], [2.464, 1.761, 18.689], [5.762, 1.129, 20.095], [0.816, 2.081, 20.096], [-1.382, 3.984, 20.096], [4.113, 5.888, 20.096], [3.564, 3.033, 20.096], [1.366, 4.937, 20.096], [3.015, 0.178, 20.096], [5.211, 2.716, 21.505], [0.266, 3.668, 21.505], [-1.932, 5.571, 21.506], [-0.284, 0.812, 21.505], [3.013, 4.619, 21.505], [0.816, 6.523, 21.505], [2.464, 1.764, 21.505], [5.761, 1.131, 22.904], [0.816, 2.082, 22.904], [-1.383, 3.986, 22.904], [4.112, 5.889, 22.904], [3.563, 3.034, 22.904], [1.365, 4.938, 22.904], [3.013, 0.179, 22.904], [5.211, 2.717, 23.684], [0.266, 3.669, 23.685], [-1.932, 5.572, 23.685], [-0.284, 0.813, 23.684], [3.013, 4.62, 23.684], [0.815, 6.524, 23.684], [2.464, 1.765, 23.685], [5.761, 1.13, 25.082], [0.815, 2.082, 25.083], [-1.383, 3.985, 25.083], [4.112, 5.889, 25.082], [3.563, 3.033, 25.082], [1.365, 4.937, 25.083], [3.013, 0.178, 25.082], [5.213, 2.719, 26.49], [0.268, 3.671, 26.491], [-1.93, 5.574, 26.49], [-0.282, 0.816, 26.49], [3.015, 4.622, 26.49], [0.817, 6.526, 26.49], [2.465, 1.767, 26.49], [5.76, 1.131, 27.9], [0.815, 2.084, 27.902], [-1.382, 3.986, 27.901], [4.112, 5.89, 27.898], [3.563, 3.034, 27.9], [1.364, 4.938, 27.902], [3.013, 0.18, 27.9], [5.214, 2.718, 29.298], [0.267, 3.67, 29.306], [-1.93, 5.574, 29.294], [-0.283, 0.816, 29.294], [3.015, 4.621, 29.294], [0.816, 6.525, 29.298], [2.465, 1.768, 29.298], [5.762, 1.13, 30.085], [0.816, 2.084, 30.088], [-1.38, 3.988, 30.088], [4.114, 5.89, 30.081], [3.567, 3.034, 30.085], [1.368, 4.937, 30.088], [3.015, 0.182, 30.085]]}, "structure_relaxed_in_r2scan": {"lattice_angstrom": [[7.693, 0.0, 0.0], [-3.846, 6.662, 0.0], [-3.583, 1.45, 46.617]], "species": ["Ru", "Ru", "Ru", "Ru", "Ru", "Ru", "Ru", "B", "B", "B", "B", "B", "B", "B", "Ru", "Ru", "Ru", "Ru", "Ru", "Ru", "Ru", "Si", "Si", "Si", "Si", "Si", "Si", "Si", "Si", "Si", "Si", "Si", "Si", "Si", "Si", "Si", "Si", "Si", "Si", "Si", "Si", "Si", "Si", "Si", "Si", "Si", "Si", "Si", "Si", "Si", "Si", "Si", "Si", "Si", "Si", "Si", "Si", "Si", "Si", "Si", "Si", "Si", "Si", "Si", "Si", "Si", "Si", "Si", "Si", "Si", "Si", "Si", "Si", "Si", "Si", "Si", "Si", "Si", "Si", "Si", "Si", "Si", "Si", "Ru", "Ru", "Ru", "Ru", "Ru", "Ru", "Ru", "B", "B", "B", "B", "B", "B", "B", "Ru", "Ru", "Ru", "Ru", "Ru", "Ru", "Ru", "B", "B", "B", "B", "B", "B", "B", "B", "B", "B", "B", "B", "B", "B", "Ru", "Ru", "Ru", "Ru", "Ru", "Ru", "Ru", "B", "B", "B", "B", "B", "B", "B", "Ru", "Ru", "Ru", "Ru", "Ru", "Ru", "Ru", "B", "B", "B", "B", "B", "B", "B", "B", "B", "B", "B", "B", "B", "B", "Ru", "Ru", "Ru", "Ru", "Ru", "Ru", "Ru", "B", "B", "B", "B", "B", "B", "B", "Ru", "Ru", "Ru", "Ru", "Ru", "Ru", "Ru", "B", "B", "B", "B", "B", "B", "B", "B", "B", "B", "B", "B", "B", "B"], "cartesian_positions_angstrom": [[-1.094, 3.166, -15.164], [1.657, 4.13, -15.164], [-0.552, 6.025, -15.163], [6.048, 0.321, -15.142], [4.397, 5.071, -15.143], [1.108, 1.266, -15.143], [3.853, 2.219, -15.127], [0.01, 4.437, -13.763], [2.217, 2.542, -13.713], [4.954, 3.476, -13.711], [4.397, 0.637, -13.712], [-0.526, 1.573, -13.725], [-2.202, 6.336, -13.721], [2.76, 5.408, -13.725], [1.648, 4.14, -12.374], [-0.56, 6.013, -12.374], [-1.083, 3.161, -12.374], [1.112, 1.27, -12.312], [6.039, 0.32, -12.307], [4.396, 5.063, -12.312], [3.846, 2.217, -12.258], [0.005, 4.436, -10.619], [2.139, 2.693, -10.575], [5.115, 3.47, -10.577], [4.304, 0.493, -10.577], [-2.238, 6.312, -10.563], [2.754, 5.432, -10.554], [-0.494, 1.561, -10.562], [-3.839, 6.669, -8.447], [0.007, 4.443, -7.58], [1.967, 3.26, -8.265], [5.694, 3.343, -8.259], [3.901, 0.065, -8.258], [5.823, 1.112, -7.431], [1.903, 1.074, -7.432], [3.822, 4.486, -7.437], [1.923, 1.11, -5.104], [0.0, 4.442, -5.104], [5.77, 1.11, -5.104], [3.846, 4.442, -5.104], [3.846, 2.221, -4.318], [1.923, 5.552, -4.318], [0.0, 2.221, -4.318], [-1.923, 5.552, -4.318], [3.846, 2.221, -1.963], [1.923, 5.552, -1.963], [0.0, 2.221, -1.963], [-1.923, 5.552, -1.963], [-1.923, 3.331, -1.178], [-3.846, 6.662, -1.178], [1.923, 3.331, -1.178], [0.0, 6.662, -1.178], [-1.923, 3.331, 1.178], [-3.846, 6.662, 1.178], [1.923, 3.331, 1.178], [0.0, 6.662, 1.178], [0.0, 4.442, 1.963], [1.923, 1.11, 1.963], [3.846, 4.442, 1.963], [5.77, 1.11, 1.963], [0.0, 4.442, 4.318], [1.923, 1.11, 4.318], [3.846, 4.442, 4.318], [5.77, 1.11, 4.318], [1.923, 5.552, 5.104], [3.846, 2.221, 5.104], [-1.923, 5.552, 5.104], [0.0, 2.221, 5.104], [1.95, 5.51, 7.434], [0.021, 2.261, 7.429], [3.794, 2.223, 7.428], [3.925, -0.008, 8.253], [7.65, 0.076, 8.262], [5.716, 3.271, 8.252], [-1.93, 5.556, 7.579], [1.917, 3.328, 8.442], [3.015, 4.575, 10.544], [0.31, 3.694, 10.552], [2.415, 1.789, 10.553], [0.654, 6.536, 10.568], [-0.221, 0.653, 10.567], [5.309, 2.849, 10.568], [-1.935, 5.57, 10.609], [5.766, 1.128, 12.25], [0.807, 2.075, 12.301], [3.574, 3.025, 12.297], [1.371, 4.944, 12.3], [3.002, 0.184, 12.361], [4.118, 5.867, 12.364], [-1.367, 3.994, 12.362], [2.445, 1.772, 13.714], [0.276, 3.672, 13.709], [3.006, 4.6, 13.714], [0.812, 6.531, 13.7], [5.215, 2.708, 13.701], [-0.297, 0.803, 13.704], [-1.937, 5.57, 13.751], [5.759, 1.126, 15.115], [3.564, 3.024, 15.13], [1.368, 4.936, 15.13], [0.812, 2.079, 15.13], [3.013, 0.18, 15.151], [4.108, 5.878, 15.151], [-1.375, 3.982, 15.15], [5.213, 2.714, 16.528], [0.268, 3.668, 16.529], [-1.932, 5.569, 16.536], [-0.284, 0.81, 16.525], [3.014, 4.615, 16.529], [0.815, 6.522, 16.529], [2.461, 1.761, 16.529], [5.761, 1.127, 17.296], [0.814, 2.078, 17.305], [-1.381, 3.982, 17.314], [4.111, 5.885, 17.314], [3.563, 3.029, 17.305], [1.366, 4.934, 17.305], [3.014, 0.175, 17.315], [5.213, 2.712, 18.706], [0.269, 3.665, 18.708], [-1.93, 5.569, 18.711], [-0.284, 0.812, 18.706], [3.014, 4.617, 18.707], [0.819, 6.521, 18.706], [2.466, 1.762, 18.707], [5.762, 1.128, 20.107], [0.818, 2.078, 20.108], [-1.381, 3.981, 20.107], [4.114, 5.887, 20.108], [3.566, 3.031, 20.107], [1.367, 4.935, 20.109], [3.016, 0.175, 20.109], [5.214, 2.715, 21.516], [0.269, 3.667, 21.516], [-1.929, 5.57, 21.517], [-0.281, 0.812, 21.515], [3.016, 4.619, 21.516], [0.818, 6.523, 21.516], [2.467, 1.764, 21.515], [5.762, 1.129, 22.908], [0.817, 2.081, 22.907], [-1.382, 3.984, 22.908], [4.114, 5.888, 22.907], [3.564, 3.032, 22.908], [1.366, 4.936, 22.908], [3.014, 0.177, 22.908], [5.212, 2.715, 23.695], [0.267, 3.667, 23.694], [-1.931, 5.571, 23.694], [-0.282, 0.812, 23.693], [3.015, 4.619, 23.694], [0.816, 6.522, 23.693], [2.465, 1.764, 23.693], [5.76, 1.129, 25.086], [0.815, 2.08, 25.086], [-1.383, 3.984, 25.086], [4.112, 5.888, 25.085], [3.562, 3.032, 25.086], [1.364, 4.935, 25.086], [3.012, 0.177, 25.086], [5.211, 2.718, 26.494], [0.266, 3.669, 26.494], [-1.931, 5.571, 26.494], [-0.283, 0.815, 26.494], [3.012, 4.621, 26.493], [0.816, 6.524, 26.492], [2.463, 1.765, 26.495], [5.76, 1.13, 27.895], [0.816, 2.084, 27.896], [-1.38, 3.984, 27.897], [4.112, 5.889, 27.891], [3.563, 3.033, 27.895], [1.363, 4.937, 27.896], [3.014, 0.179, 27.895], [5.215, 2.717, 29.298], [0.268, 3.669, 29.306], [-1.929, 5.573, 29.289], [-0.283, 0.814, 29.289], [3.015, 4.62, 29.288], [0.816, 6.524, 29.298], [2.466, 1.767, 29.298], [5.761, 1.128, 30.074], [0.816, 2.081, 30.075], [-1.379, 3.986, 30.078], [4.115, 5.889, 30.067], [3.568, 3.034, 30.074], [1.367, 4.936, 30.074], [3.015, 0.181, 30.074]]}}, {"contact_face": "(0001)", "contact_strains_percent": [1.0, 1.0], "area_angstrom2": 89.7, "formula": "B84Ru72Si107", "electron_barrier_eV": 0.83, "hole_barrier_eV": 0.28, "interface_energy_J_per_m2": 0.91, "rough_electron_barriers_at_the_semiconductors_upper_and_lower_faces_from_the_field_in_its_middle_eV": [0.78, 0.89], "k_mesh": [4, 4, 1], "largest_force_eV_per_angstrom": 0.096, "relaxation_settled": true, "thickest_mixed_layer_angstrom": 0.0, "contact_atoms": 156, "contact_atoms_over_3.6_angstrom_from_the_semiconductors": 109, "structure_from_the_learned_potential": {"lattice_angstrom": [[-1.923, 9.993, 0.0], [-7.693, -6.662, 0.0], [1.887, 2.194, 40.128]], "species": ["Ru", "Ru", "Ru", "Ru", "Ru", "Ru", "Ru", "Ru", "Ru", "Ru", "Ru", "Ru", "B", "B", "B", "B", "B", "B", "B", "B", "B", "B", "B", "B", "Ru", "Ru", "Ru", "Ru", "Ru", "Ru", "Ru", "Ru", "Ru", "Ru", "Ru", "Ru", "Si", "Si", "Si", "Si", "Si", "Si", "Si", "Si", "Si", "Si", "Si", "Si", "Si", "Si", "Si", "Si", "Si", "Si", "Si", "Si", "Si", "Si", "Si", "Si", "Si", "Si", "Si", "Si", "Si", "Si", "Si", "Si", "Si", "Si", "Si", "Si", "Si", "Si", "Si", "Si", "Si", "Si", "Si", "Si", "Si", "Si", "Si", "Si", "Si", "Si", "Si", "Si", "Si", "Si", "Si", "Si", "Si", "Si", "Si", "Si", "Si", "Si", "Si", "Si", "Si", "Si", "Si", "Si", "Si", "Si", "Si", "Si", "Si", "Si", "Si", "Si", "Si", "Si", "Si", "Si", "Si", "Si", "Si", "Si", "Si", "Si", "Si", "Si", "Si", "Si", "Si", "Si", "Si", "Si", "Si", "Si", "Si", "Si", "Si", "Si", "Si", "Si", "Si", "Si", "Si", "Si", "Si", "Ru", "Ru", "Ru", "Ru", "Ru", "Ru", "Ru", "Ru", "Ru", "Ru", "Ru", "Ru", "B", "B", "B", "B", "B", "B", "B", "B", "B", "B", "B", "B", "Ru", "Ru", "Ru", "Ru", "Ru", "Ru", "Ru", "Ru", "Ru", "Ru", "Ru", "Ru", "B", "B", "B", "B", "B", "B", "B", "B", "B", "B", "B", "B", "B", "B", "B", "B", "B", "B", "B", "B", "B", "B", "B", "B", "Ru", "Ru", "Ru", "Ru", "Ru", "Ru", "Ru", "Ru", "Ru", "Ru", "Ru", "Ru", "B", "B", "B", "B", "B", "B", "B", "B", "B", "B", "B", "B", "Ru", "Ru", "Ru", "Ru", "Ru", "Ru", "Ru", "Ru", "Ru", "Ru", "Ru", "Ru", "B", "B", "B", "B", "B", "B", "B", "B", "B", "B", "B", "B", "B", "B", "B", "B", "B", "B", "B", "B", "B", "B", "B", "B"], "cartesian_positions_angstrom": [[-4.148, 7.226, -15.123], [-4.158, -0.545, -15.124], [-5.116, -3.33, -15.123], [-5.11, 4.445, -15.094], [-7.044, -1.107, -15.094], [-7.997, 3.891, -15.092], [-6.08, 1.671, -15.091], [-1.268, 0.013, -15.095], [-8.961, 1.121, -15.091], [-8.002, -3.883, -15.065], [-2.226, 5.003, -15.064], [-3.193, 2.232, -15.065], [-3.832, -2.212, -13.717], [-6.708, 4.994, -13.668], [-5.77, 0.007, -13.667], [-2.866, 8.352, -13.668], [-6.725, -2.783, -13.658], [-3.815, 5.562, -13.658], [-2.88, 0.579, -13.659], [-7.678, 2.23, -13.63], [-7.674, -5.549, -13.629], [-8.637, -0.538, -13.627], [-4.801, 2.785, -13.629], [-1.908, 3.341, -13.588], [-4.157, 7.243, -12.352], [-5.098, -3.327, -12.351], [-4.162, -0.559, -12.354], [-1.291, -0.001, -12.286], [-7.016, -1.118, -12.285], [-5.11, 4.476, -12.285], [-7.987, 3.89, -12.268], [-6.083, 1.667, -12.269], [-8.962, 1.132, -12.268], [-3.218, 2.226, -12.211], [-7.98, -3.901, -12.209], [-2.218, 5.032, -12.209], [-3.829, -2.211, -10.612], [-6.546, -2.808, -10.564], [-3.883, 5.726, -10.564], [-2.989, 0.44, -10.565], [-4.926, 2.838, -10.548], [-7.655, -5.689, -10.548], [-8.524, -0.457, -10.549], [-5.708, -0.073, -10.547], [-6.665, 5.079, -10.546], [-2.96, 8.342, -10.547], [-1.907, 3.34, -10.533], [-7.674, 2.228, -10.508], [-3.842, -2.22, -7.618], [-7.665, -6.627, -8.337], [-3.769, 0.066, -8.321], [-5.859, -3.298, -8.315], [-7.728, 0.009, -8.336], [-3.821, 6.568, -8.317], [-5.752, 3.296, -8.341], [-1.919, 3.333, -8.203], [-5.754, 1.098, -7.484], [-1.936, 7.772, -7.482], [-7.683, 4.458, -7.482], [-1.869, 1.12, -7.423], [-7.722, -2.176, -7.421], [-3.864, 4.394, -7.422], [-7.693, -2.221, -5.104], [-1.923, 7.773, -5.104], [-5.77, 1.11, -5.104], [-7.693, 4.442, -5.104], [-1.923, 1.11, -5.104], [-3.846, 4.442, -5.104], [-3.846, -2.221, -5.104], [-5.77, -1.11, -4.318], [-7.693, 2.221, -4.318], [-3.846, 2.221, -4.318], [-5.77, 5.552, -4.318], [-7.693, -4.442, -4.318], [-1.923, 5.552, -4.318], [-1.923, -1.11, -4.318], [-5.77, -1.11, -1.963], [-7.693, 2.221, -1.963], [-3.846, 2.221, -1.963], [-5.77, 5.552, -1.963], [-7.693, -4.442, -1.963], [-1.923, 5.552, -1.963], [-1.923, -1.11, -1.963], [-3.846, 0.0, -1.178], [-5.77, 3.331, -1.178], [-1.923, 3.331, -1.178], [-3.846, 6.662, -1.178], [-5.77, -3.331, -1.178], [-7.693, 0.0, -1.178], [-1.923, 9.993, -1.178], [-3.846, 0.0, 1.178], [-5.77, 3.331, 1.178], [-1.923, 3.331, 1.178], [-3.846, 6.662, 1.178], [-5.77, -3.331, 1.178], [-7.693, 0.0, 1.178], [-1.923, 9.993, 1.178], [-1.923, 1.11, 1.963], [-3.846, 4.442, 1.963], [-7.693, -2.221, 1.963], [-1.923, 7.773, 1.963], [-3.846, -2.221, 1.963], [-5.77, 1.11, 1.963], [-7.693, 4.442, 1.963], [-1.923, 1.11, 4.318], [-3.846, 4.442, 4.318], [-7.693, -2.221, 4.318], [-1.923, 7.773, 4.318], [-3.846, -2.221, 4.318], [-5.77, 1.11, 4.318], [-7.693, 4.442, 4.318], [-7.693, -4.442, 5.104], [-1.923, 5.552, 5.104], [-5.77, -1.11, 5.104], [-7.693, 2.221, 5.104], [-1.923, -1.11, 5.104], [-3.846, 2.221, 5.104], [-5.77, 5.552, 5.104], [-1.931, -1.09, 7.509], [-1.947, 5.536, 7.509], [-5.771, 5.582, 7.415], [-7.678, 2.209, 7.502], [-5.811, -1.123, 7.418], [-3.854, 2.216, 7.537], [-3.909, 6.683, 8.345], [-7.675, -4.464, 7.413], [-3.92, -0.038, 8.298], [-1.871, 3.286, 8.294], [-1.878, 10.027, 8.339], [-5.778, -3.335, 8.198], [-7.694, -0.057, 8.354], [-5.771, 3.401, 8.291], [-4.691, 7.165, 10.57], [-3.014, 4.963, 10.592], [-4.661, -0.352, 10.55], [-5.788, -3.346, 10.533], [-1.904, 0.085, 10.591], [-7.754, -0.998, 10.57], [-8.773, 3.767, 10.568], [-9.633, 1.09, 10.615], [-5.678, 4.166, 10.551], [-8.949, -3.873, 10.55], [-6.687, 1.553, 10.592], [-3.227, 6.64, 12.35], [-3.199, -1.108, 12.285], [-6.092, 6.054, 12.203], [-9.03, -2.226, 12.287], [-7.112, -4.459, 12.202], [-6.092, -1.651, 12.205], [-9.961, 2.76, 12.349], [-2.275, 1.659, 12.342], [-4.194, 3.853, 12.344], [-8.031, 0.535, 12.352], [-7.07, 3.276, 12.284], [-5.135, 1.093, 12.342], [-4.846, 7.194, 13.654], [-3.869, 2.202, 13.634], [-5.791, -3.349, 13.575], [-1.948, -0.001, 13.681], [-2.921, 4.968, 13.683], [-8.687, -3.92, 13.637], [-4.837, -0.556, 13.638], [-9.639, 1.092, 13.714], [-7.702, -1.141, 13.655], [-5.775, 4.421, 13.637], [-8.673, 3.885, 13.651], [-6.738, 1.639, 13.682], [-3.235, -1.129, 15.107], [-3.232, 6.64, 15.133], [-6.117, 6.087, 15.075], [-8.997, -2.248, 15.108], [-7.073, -4.459, 15.075], [-6.112, -1.69, 15.077], [-9.959, 2.759, 15.132], [-2.272, 1.645, 15.133], [-4.187, 3.861, 15.134], [-8.033, 0.532, 15.134], [-7.07, 3.314, 15.106], [-5.149, 1.095, 15.134], [-5.793, -3.351, 16.466], [-6.754, 1.648, 16.501], [-7.715, -1.135, 16.489], [-8.676, -3.909, 16.486], [-1.949, -0.02, 16.498], [-8.674, 3.87, 16.485], [-9.64, 1.091, 16.509], [-2.906, 4.975, 16.501], [-3.87, 2.202, 16.507], [-4.836, -0.574, 16.486], [-4.836, 7.199, 16.486], [-5.791, 4.425, 16.486], [-7.074, -4.459, 17.26], [-8.036, 0.535, 17.291], [-8.996, -2.242, 17.277], [-2.267, 1.646, 17.289], [-3.233, -1.13, 17.275], [-9.96, 2.758, 17.288], [-3.231, 6.643, 17.289], [-4.19, 3.868, 17.29], [-5.153, 1.092, 17.29], [-6.114, -1.687, 17.262], [-6.117, 6.089, 17.26], [-7.074, 3.316, 17.276], [-5.794, -3.351, 18.655], [-6.756, 1.648, 18.674], [-7.714, -1.134, 18.67], [-8.674, -3.906, 18.665], [-1.949, -0.022, 18.668], [-8.677, 3.87, 18.663], [-9.64, 1.09, 18.676], [-2.907, 4.976, 18.674], [-3.871, 2.201, 18.675], [-4.835, -0.579, 18.665], [-4.836, 7.196, 18.663], [-5.795, 4.425, 18.665], [-7.071, -4.456, 20.067], [-8.034, 0.534, 20.077], [-8.995, -2.238, 20.074], [-2.264, 1.65, 20.07], [-3.231, -1.13, 20.067], [-9.956, 2.759, 20.07], [-3.228, 6.643, 20.073], [-4.19, 3.871, 20.074], [-5.153, 1.09, 20.074], [-6.114, -1.686, 20.07], [-6.115, 6.09, 20.067], [-7.073, 3.315, 20.071], [-5.794, -3.348, 21.474], [-6.758, 1.645, 21.482], [-7.717, -1.13, 21.486], [-8.677, -3.901, 21.474], [-1.948, -0.019, 21.466], [-8.676, 3.87, 21.47], [-9.637, 1.088, 21.478], [-2.907, 4.976, 21.482], [-3.874, 2.202, 21.476], [-4.837, -0.576, 21.474], [-4.832, 7.195, 21.471], [-5.794, 4.423, 21.476], [-7.074, -4.456, 22.863], [-8.035, 0.534, 22.88], [-8.997, -2.238, 22.879], [-2.268, 1.649, 22.85], [-3.229, -1.131, 22.849], [-9.957, 2.757, 22.85], [-3.225, 6.64, 22.865], [-4.191, 3.867, 22.867], [-5.156, 1.09, 22.865], [-6.115, -1.685, 22.878], [-6.112, 6.088, 22.864], [-7.075, 3.313, 22.866], [-5.79, -3.35, 23.656], [-6.756, 1.646, 23.659], [-7.715, -1.131, 23.671], [-8.677, -3.903, 23.648], [-1.946, -0.02, 23.629], [-8.676, 3.87, 23.643], [-9.635, 1.088, 23.65], [-2.907, 4.974, 23.659], [-3.874, 2.2, 23.645], [-4.834, -0.578, 23.649], [-4.828, 7.194, 23.643], [-5.792, 4.421, 23.653]]}, "structure_relaxed_in_r2scan": {"lattice_angstrom": [[-1.923, 9.993, 0.0], [-7.693, -6.662, 0.0], [1.888, 2.194, 40.154]], "species": ["Ru", "Ru", "Ru", "Ru", "Ru", "Ru", "Ru", "Ru", "Ru", "Ru", "Ru", "Ru", "B", "B", "B", "B", "B", "B", "B", "B", "B", "B", "B", "B", "Ru", "Ru", "Ru", "Ru", "Ru", "Ru", "Ru", "Ru", "Ru", "Ru", "Ru", "Ru", "Si", "Si", "Si", "Si", "Si", "Si", "Si", "Si", "Si", "Si", "Si", "Si", "Si", "Si", "Si", "Si", "Si", "Si", "Si", "Si", "Si", "Si", "Si", "Si", "Si", "Si", "Si", "Si", "Si", "Si", "Si", "Si", "Si", "Si", "Si", "Si", "Si", "Si", "Si", "Si", "Si", "Si", "Si", "Si", "Si", "Si", "Si", "Si", "Si", "Si", "Si", "Si", "Si", "Si", "Si", "Si", "Si", "Si", "Si", "Si", "Si", "Si", "Si", "Si", "Si", "Si", "Si", "Si", "Si", "Si", "Si", "Si", "Si", "Si", "Si", "Si", "Si", "Si", "Si", "Si", "Si", "Si", "Si", "Si", "Si", "Si", "Si", "Si", "Si", "Si", "Si", "Si", "Si", "Si", "Si", "Si", "Si", "Si", "Si", "Si", "Si", "Si", "Si", "Si", "Si", "Si", "Si", "Ru", "Ru", "Ru", "Ru", "Ru", "Ru", "Ru", "Ru", "Ru", "Ru", "Ru", "Ru", "B", "B", "B", "B", "B", "B", "B", "B", "B", "B", "B", "B", "Ru", "Ru", "Ru", "Ru", "Ru", "Ru", "Ru", "Ru", "Ru", "Ru", "Ru", "Ru", "B", "B", "B", "B", "B", "B", "B", "B", "B", "B", "B", "B", "B", "B", "B", "B", "B", "B", "B", "B", "B", "B", "B", "B", "Ru", "Ru", "Ru", "Ru", "Ru", "Ru", "Ru", "Ru", "Ru", "Ru", "Ru", "Ru", "B", "B", "B", "B", "B", "B", "B", "B", "B", "B", "B", "B", "Ru", "Ru", "Ru", "Ru", "Ru", "Ru", "Ru", "Ru", "Ru", "Ru", "Ru", "Ru", "B", "B", "B", "B", "B", "B", "B", "B", "B", "B", "B", "B", "B", "B", "B", "B", "B", "B", "B", "B", "B", "B", "B", "B"], "cartesian_positions_angstrom": [[-4.15, 7.228, -15.154], [-4.164, -0.542, -15.155], [-5.118, -3.331, -15.155], [-5.109, 4.444, -15.115], [-7.052, -1.107, -15.115], [-7.997, 3.891, -15.109], [-6.085, 1.671, -15.108], [-1.273, 0.018, -15.117], [-8.966, 1.123, -15.107], [-8.009, -3.884, -15.085], [-2.226, 5.002, -15.083], [-3.198, 2.237, -15.085], [-3.833, -2.214, -13.783], [-6.705, 4.993, -13.714], [-5.771, 0.001, -13.714], [-2.868, 8.351, -13.716], [-6.731, -2.789, -13.7], [-3.809, 5.556, -13.698], [-2.88, 0.584, -13.704], [-7.678, 2.229, -13.659], [-7.672, -5.55, -13.661], [-8.641, -0.54, -13.654], [-4.8, 2.782, -13.657], [-1.909, 3.338, -13.609], [-4.166, 7.24, -12.398], [-5.098, -3.322, -12.399], [-4.159, -0.563, -12.4], [-1.303, -0.004, -12.312], [-7.01, -1.129, -12.308], [-5.111, 4.488, -12.308], [-7.975, 3.891, -12.287], [-6.088, 1.653, -12.285], [-8.974, 1.142, -12.283], [-3.226, 2.225, -12.23], [-7.981, -3.907, -12.23], [-2.218, 5.035, -12.226], [-3.833, -2.214, -10.641], [-6.517, -2.823, -10.595], [-3.891, 5.765, -10.592], [-3.015, 0.41, -10.594], [-4.958, 2.855, -10.58], [-7.658, -5.724, -10.582], [-8.499, -0.443, -10.58], [-5.68, -0.102, -10.564], [-6.662, 5.123, -10.561], [-3.0, 8.334, -10.565], [-1.91, 3.335, -10.557], [-7.675, 2.23, -10.51], [-3.843, -2.219, -7.584], [-7.668, -6.646, -8.343], [-3.807, 0.049, -8.334], [-5.825, -3.322, -8.331], [-7.716, 0.013, -8.339], [-3.823, 6.606, -8.327], [-5.763, 3.306, -8.342], [-1.918, 3.332, -8.202], [-5.759, 1.107, -7.464], [-1.927, 7.77, -7.464], [-7.688, 4.448, -7.463], [-1.887, 1.101, -7.434], [-7.696, -2.188, -7.432], [-3.866, 4.417, -7.432], [-7.693, -2.221, -5.104], [-1.923, 7.773, -5.104], [-5.77, 1.11, -5.104], [-7.693, 4.442, -5.104], [-1.923, 1.11, -5.104], [-3.846, 4.442, -5.104], [-3.846, -2.221, -5.104], [-5.77, -1.11, -4.318], [-7.693, 2.221, -4.318], [-3.846, 2.221, -4.318], [-5.77, 5.552, -4.318], [-7.693, -4.442, -4.318], [-1.923, 5.552, -4.318], [-1.923, -1.11, -4.318], [-5.77, -1.11, -1.963], [-7.693, 2.221, -1.963], [-3.846, 2.221, -1.963], [-5.77, 5.552, -1.963], [-7.693, -4.442, -1.963], [-1.923, 5.552, -1.963], [-1.923, -1.11, -1.963], [-3.846, 0.0, -1.178], [-5.77, 3.331, -1.178], [-1.923, 3.331, -1.178], [-3.846, 6.662, -1.178], [-5.77, -3.331, -1.178], [-7.693, 0.0, -1.178], [-1.923, 9.993, -1.178], [-3.846, 0.0, 1.178], [-5.77, 3.331, 1.178], [-1.923, 3.331, 1.178], [-3.846, 6.662, 1.178], [-5.77, -3.331, 1.178], [-7.693, 0.0, 1.178], [-1.923, 9.993, 1.178], [-1.923, 1.11, 1.963], [-3.846, 4.442, 1.963], [-7.693, -2.221, 1.963], [-1.923, 7.773, 1.963], [-3.846, -2.221, 1.963], [-5.77, 1.11, 1.963], [-7.693, 4.442, 1.963], [-1.923, 1.11, 4.318], [-3.846, 4.442, 4.318], [-7.693, -2.221, 4.318], [-1.923, 7.773, 4.318], [-3.846, -2.221, 4.318], [-5.77, 1.11, 4.318], [-7.693, 4.442, 4.318], [-7.693, -4.442, 5.104], [-1.923, 5.552, 5.104], [-5.77, -1.11, 5.104], [-7.693, 2.221, 5.104], [-1.923, -1.11, 5.104], [-3.846, 2.221, 5.104], [-5.77, 5.552, 5.104], [-1.923, -1.083, 7.492], [-1.956, 5.541, 7.494], [-5.759, 5.584, 7.414], [-7.671, 2.201, 7.487], [-5.811, -1.111, 7.418], [-3.851, 2.218, 7.536], [-3.891, 6.702, 8.341], [-7.681, -4.472, 7.415], [-3.909, -0.032, 8.308], [-1.876, 3.29, 8.305], [-1.868, 10.003, 8.331], [-5.776, -3.333, 8.182], [-7.713, -0.05, 8.348], [-5.766, 3.398, 8.295], [-4.654, 7.156, 10.583], [-3.041, 4.947, 10.607], [-4.629, -0.346, 10.567], [-5.784, -3.346, 10.54], [-1.905, 0.117, 10.606], [-7.762, -0.96, 10.586], [-8.803, 3.744, 10.579], [-9.635, 1.09, 10.601], [-5.685, 4.138, 10.564], [-8.965, -3.85, 10.568], [-6.661, 1.533, 10.608], [-3.22, 6.643, 12.369], [-3.193, -1.109, 12.294], [-6.089, 6.052, 12.201], [-9.034, -2.222, 12.297], [-7.112, -4.459, 12.199], [-6.09, -1.646, 12.201], [-9.961, 2.752, 12.367], [-2.293, 1.672, 12.361], [-4.195, 3.831, 12.362], [-8.036, 0.54, 12.371], [-7.07, 3.271, 12.289], [-5.116, 1.101, 12.362], [-4.844, 7.192, 13.67], [-3.868, 2.202, 13.684], [-5.789, -3.35, 13.58], [-1.945, -0.005, 13.711], [-2.92, 4.969, 13.712], [-8.674, -3.915, 13.655], [-4.839, -0.568, 13.656], [-9.637, 1.091, 13.743], [-7.7, -1.144, 13.671], [-5.783, 4.428, 13.655], [-8.67, 3.883, 13.669], [-6.74, 1.639, 13.711], [-3.238, -1.128, 15.11], [-3.232, 6.64, 15.141], [-6.12, 6.09, 15.075], [-8.996, -2.246, 15.112], [-7.073, -4.454, 15.074], [-6.108, -1.69, 15.076], [-9.961, 2.762, 15.139], [-2.278, 1.646, 15.14], [-4.188, 3.86, 15.141], [-8.033, 0.534, 15.142], [-7.072, 3.317, 15.109], [-5.148, 1.099, 15.141], [-5.792, -3.351, 16.473], [-6.754, 1.649, 16.506], [-7.712, -1.135, 16.492], [-8.674, -3.91, 16.491], [-1.948, -0.021, 16.504], [-8.675, 3.871, 16.488], [-9.638, 1.091, 16.51], [-2.904, 4.974, 16.506], [-3.869, 2.202, 16.517], [-4.834, -0.574, 16.494], [-4.834, 7.197, 16.49], [-5.79, 4.426, 16.492], [-7.072, -4.458, 17.257], [-8.036, 0.534, 17.294], [-8.993, -2.243, 17.279], [-2.263, 1.646, 17.296], [-3.233, -1.132, 17.278], [-9.958, 2.758, 17.292], [-3.229, 6.644, 17.294], [-4.191, 3.872, 17.296], [-5.155, 1.089, 17.297], [-6.112, -1.689, 17.259], [-6.117, 6.089, 17.258], [-7.075, 3.317, 17.277], [-5.792, -3.351, 18.664], [-6.754, 1.648, 18.682], [-7.711, -1.135, 18.676], [-8.669, -3.906, 18.673], [-1.947, -0.022, 18.676], [-8.674, 3.872, 18.671], [-9.637, 1.09, 18.684], [-2.902, 4.977, 18.682], [-3.869, 2.202, 18.683], [-4.835, -0.58, 18.674], [-4.836, 7.196, 18.672], [-5.794, 4.428, 18.675], [-7.07, -4.458, 20.073], [-8.033, 0.532, 20.082], [-8.993, -2.239, 20.08], [-2.262, 1.65, 20.075], [-3.232, -1.132, 20.073], [-9.955, 2.757, 20.076], [-3.228, 6.642, 20.078], [-4.191, 3.872, 20.079], [-5.153, 1.088, 20.078], [-6.115, -1.689, 20.074], [-6.117, 6.088, 20.074], [-7.072, 3.313, 20.077], [-5.791, -3.348, 21.478], [-6.756, 1.645, 21.484], [-7.714, -1.131, 21.486], [-8.673, -3.9, 21.475], [-1.946, -0.019, 21.464], [-8.673, 3.871, 21.473], [-9.634, 1.086, 21.478], [-2.904, 4.976, 21.483], [-3.873, 2.202, 21.476], [-4.837, -0.578, 21.476], [-4.831, 7.192, 21.473], [-5.793, 4.423, 21.48], [-7.074, -4.455, 22.872], [-8.035, 0.533, 22.891], [-8.998, -2.237, 22.89], [-2.268, 1.65, 22.852], [-3.231, -1.132, 22.852], [-9.957, 2.757, 22.852], [-3.225, 6.64, 22.873], [-4.192, 3.868, 22.877], [-5.157, 1.089, 22.873], [-6.116, -1.686, 22.89], [-6.114, 6.087, 22.877], [-7.075, 3.313, 22.878], [-5.788, -3.349, 23.664], [-6.757, 1.648, 23.666], [-7.715, -1.13, 23.674], [-8.677, -3.899, 23.654], [-1.946, -0.019, 23.633], [-8.675, 3.873, 23.649], [-9.633, 1.088, 23.655], [-2.907, 4.974, 23.665], [-3.876, 2.2, 23.65], [-4.836, -0.578, 23.655], [-4.826, 7.193, 23.649], [-5.792, 4.422, 23.663]]}}], "notes_on_the_results": {"notes": ["at hole barriers under 0.25 eV the Fermi level is inside r²SCAN's own valence band, whose holes may hold the barrier up", "the search could add or remove atoms at the chemical potentials given, as if from a reservoir, and the interface energy includes what that gained; had the two crystals been their only source, with pure elements left over, the same cells would give 1.54 J/m², or less if those elements reacted in turn"]}, "run_times": ["structure search with the learned potential PET-MAD, 2 runs (188 to 263 atoms): 1,140 to 2,815 s each on 16 vCPUs (AMD EPYC).", "r²SCAN relaxation in our DFT code, 2 runs (188 to 263 atoms): 105 to 296 s each on 16 vCPUs (AMD EPYC, Intel Xeon).", "r²SCAN single point in our DFT code (188 atoms): 1,216 s on 16 vCPUs (Intel Xeon).", "r²SCAN single point in our DFT code (263 atoms): 214 s on 60 vCPUs (AMD EPYC)."]}